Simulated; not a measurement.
{"formula": "RbTl4Br5", "space_group": "Immm", "property": "band gap", "method": {"name": "HSE06, without phonons or spin–orbit coupling, but for the values that name the coupling", "program": "dft", "known_error": "In our tests on ten halides of Tl or Pb, HSE06 without spin–orbit coupling missed the measured gap by 0.3 eV on average, either way."}, "notes": ["HSE06's band edges were sought on its k-mesh, at points where the ground state's bands lie at or near their edges, and where its own levels pointed to a narrower gap. So a place that symmetry doesn't fix is usually taken from those bands, and is only rough.", "The change that spin–orbit coupling makes to the gap is from HSE06 made self-consistent with it.", "In our tests on five halides of Tl or Pb, HSE06's gap with the coupling was 0.4 to 1.0 eV narrower than the measured one.", "Coordinates of k are in the reciprocal axes of the conventional cell."], "values": {"band_gap_eV": 3.16, "gap_type": "direct", "valence_top_at": "near k = (0, 0.51, 0)", "conduction_bottom_at": "near k = (0, 0.51, 0)", "least_direct_gap_eV": 3.16, "band_gap_with_spin_orbit_eV": 2.89, "least_direct_gap_with_spin_orbit_eV": 2.89}, "structure": {"cell": {"a": 4.703, "b": 6.643, "c": 23.504}, "sites": [["Rb", "2a", 0, 0, 0], ["Tl", "4i", 0, 0, 0.2022], ["Tl", "4i", 0, 0, 0.3995], ["Br", "2d", 0.5, 0, 0.5], ["Br", "4j", 0.5, 0, 0.1036], ["Br", "4j", 0.5, 0, 0.3015]], "relaxed_in": "r²SCAN+rVV10", "starting_structure": "a calculated one from the Alexandria database"}, "ground_state": {"method": "r²SCAN+rVV10", "program": "dft", "energy_above_hull_meV_per_atom": 29, "band_gap_eV": 2.73, "band_gap_with_spin_orbit_eV": 2.46, "magnetic_order": "none"}, "notes_on_the_results": {"notes": ["The valence bands are as high at the zone-boundary point k = (0.5, 0.5, 0.5), to within 0.01 eV."]}, "run_times": {"this_property": ["HSE06 single point with band energies, 2 runs (10 atoms): 6 s (15 k-points, bands at 2 k-points) and 9 s (25 k-points, bands at 6 k-points) on 16 vCPUs (AMD EPYC).", "HSE06+SOC single point with band energies (10 atoms, 15 k-points, bands at 2 k-points): 82 s on 16 vCPUs (Intel Xeon).", "Together these used 26 vCPU-minutes."]}}